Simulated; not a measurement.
{"formula": "Rh3In2S2", "space_group": "R-3m", "property": "Bader charges", "method": {"name": "r²SCAN, with Bader's analysis of the density", "program": "our DFT code", "known_error": "In our tests on over 100 crystals, our DFT code's and VASP's mean charges of an element differed by 0.01 e in the median, and by about 0.3 e at most, in perchlorates, where our DFT code's match a calculation with all the electrons."}, "notes": ["A Bader charge is not an oxidation state: in a salt it's usually smaller, and in an alloy it also counts how the atoms share the space.", "Our own script averages the atoms' charges, and gives any maximum of the density on a bond between two like atoms of a non-metal or metalloid to those atoms.", "Electrons between the atoms, as in an electride, count as an atom's unless the density has a maximum there."], "structure": {"cell": {"a": 5.632, "c": 13.608}, "sites": [["Rh", "9d", 0.5, 0, 0.5], ["In", "3a", 0, 0, 0], ["In", "3b", 0, 0, 0.5], ["S", "6c", 0, 0, 0.2851]], "relaxed_in": "r²SCAN", "starting_structure": "a calculated one from the Materials Project"}, "values": {"mean_charges_e": {"Rh": -0.19, "In": 0.87, "S": -0.59}, "mean_basin_volumes_Å3": {"Rh": 16.9, "In": 17.6, "S": 19.4}}, "ground_state": {"method": "r²SCAN", "program": "our DFT code", "energy_above_hull_meV_per_atom": 0, "magnetic_order": "none"}, "run_times": {"this_property": ["Our DFT code, r²SCAN single point with Bader charges (7 atoms, 9×9×9 k-mesh): 9 s on 4 vCPUs (AMD EPYC)."]}}